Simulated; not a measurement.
{"property": "hyperfine couplings of a paramagnetic defect, as ESR and ENDOR would see them", "host": "4H-SiC", "formula": "SiC", "defect": "B on a site of C next to Mg on a site of Si", "symbol": "B_C–Mg_Si", "charge": 0, "spin_S": "1/2", "lies_on": "the hexagonal site of Si and the quasi-cubic site of C", "method": "Every coupling is calculated by DFT, and not measured, in the plane-wave PAW program VASP 6.6.1 (a patched build), with the tensors as in Szász, Hornos, Marsman and Gali (Phys. Rev. B 88, 075202). Each is under its method's name: the screened hybrid HSE06; DD-PBE0, an unscreened hybrid with a share of 1/ε∞ = 0.151 of exact exchange (with ε∞ from r²SCAN in our DFT code); the meta-GGA r²SCAN; or the GGA PBEsol. With less exact exchange a trapped carrier tends to spread further. The cell has 160 sites, on r²SCAN's lattice from our DFT code, with the Γ point alone, a cutoff of 405 eV and the PAW files B, C, Mg_pv and Si_GW. The starting structure and the spin came from an earlier search over sites, shapes and spins, in r²SCAN and HSE06 in our DFT code. HSE06 relaxed it at that spin, aiming at forces under 0.05 eV/Å. Each method was then made self-consistent at that one structure and spin, from HSE06's orbitals. To show the one k-point's error, which is probably smaller in the hybrids, PBEsol was also run on a 2×2×2 Monkhorst–Pack mesh. The contact term includes VASP's perturbative term for the core's polarisation at B and C, which VASP finds with a GGA's potential in every method. It leaves out the frozen core's polarisation at Mg and Si. The calculation is scalar-relativistic, with no spin–orbit coupling, and so has no g shift and no orbital term. It has no vibrations either. Nuclear spins, moments and abundances are from EasySpin's table, after Stone (IAEA INDC(NDS)-0658 and 0650).", "lab_check": "For nuclei other than transition-metal guests' own, the method passed its check against 73 measured couplings of 45 centres: HSE06's median error in a coupling's size was 7%, with 65 within 30%. DD-PBE0's was 7%, r²SCAN's 10% and PBEsol's 19%. HSE06's median error in 16 measured quadrupole couplings' sizes was 8%, and 58 of 71 centres had the point group of their source's model. Signs weren't checked, and many of the measured values were read from abstracts or from others' tables. Another 8 measured centres have no finished calculation.", "known_error": "In tests in HSE06 on a few centres, the largest coupling of the atom with the most spin changed by up to 7% in a cell twice as large (5 centres, in SiC, AlN, Si₃N₄ and HfO₂), by up to 3% with a higher cutoff and finer grids (9 centres), and by under 1% when relaxed further (10). In the first two of those tests, weaker couplings changed by up to 11% and 6%. All of those were at the Γ point. For five more centres in smaller cells of InGaZnO₄, In₂O₃ and ZnO, three of them at a mean-value point, the higher cutoff and finer grids changed none by over 4%. In narrower gaps the spin reaches further, and the errors are larger: for Se⁺ in Si, in PBEsol, 512 sites on a mesh changed the nearest Si's coupling by about 20%, and a weaker one by over a factor of two. Each PAW file was tested on a few small radicals or free ions, against all-electron X2C in PySCF in the same functional, with the coupling's operator by our own code. Each isotope below has VASP's error in a for the worst test with s-like spin, and for the worst with pure p or d spin, whose a comes from polarisation alone, where there was such a test. Those errors are percentages of the all-electron HSE06 value, and a positive one lies on the side away from zero. With p or d spin, much of r²SCAN's and PBEsol's difference from HSE06 in a is this error in the core's treatment, so b and the atoms' spins compare the functionals more fairly. The field gradients weren't tested in that way. Quadrupole couplings of B, Zn, Ga, Ge and In may be somewhat off. Searching 61 defects again, with three times the random moves, found a lower state at 7 of their 183 stable charges (4%).", "definitions": "Couplings are for H = S·A·I, with the state's whole spin S, and include the sign of the isotope's magnetic moment. The isotropic part a is the contact term. The axial part b is half of the dipolar principal value of largest size, so an axial tensor has a + 2b along its axis and a − b across it. At g = 2, 28.0 MHz splits a line by 1 mT. Vzz is the electric field gradient's principal value of largest size, and η is |Vxx − Vyy|/|Vzz|. In the methods other than HSE06, b and Vzz are from the principal values whose axes lie nearest to HSE06's. An atom's spin is the net spin, in electrons, of all the space that is nearer to it than to any other atom, so a vacancy's is shared among its neighbours. The parts by angular momentum are those within its PAW sphere, which misses much of a diffuse orbital and can take in some of a neighbour's. Places are in Å from the defect's middle. They and the axes are in the Cartesian frame of the primitive cell below. A small v is a vacancy.", "notes": ["In the search this charge was never the lowest, at any Fermi level in the gap, so it would be seen only out of equilibrium, as after light or irradiation."], "structure_in_HSE06": {"in_words": "One B lies 0.40 Å from a 4-fold site of C, with 3 Si at 1.93 Å and 1 Mg at 2.29 Å. One Mg lies on a 4-fold site of Si, with 3 C at 2.05 to 2.15 Å and 1 B at 2.29 Å. Those two atoms are 2.29 Å apart.", "atoms_as_element_x_y_z_spin": ["B 0.00 -1.07 -0.39 0.01", "Mg 0.00 1.07 0.39 0.04", "Si -0.01 -0.67 -2.28 0.00", "Si -1.65 -1.62 0.44 0.01", "Si 1.65 -1.60 0.46 0.00", "C 0.01 1.05 2.44 0.03", "C -1.68 2.03 -0.34 0.11", "C 1.75 2.07 -0.35 0.48"]}, "spin_on_all_atoms_by_element": {"HSE06": {"B": 0.01, "C": 0.92, "Mg": 0.04, "Si": 0.03}, "DD-PBE0": {"B": 0.02, "C": 0.9, "Mg": 0.04, "Si": 0.05}, "r²SCAN": {"B": 0.02, "C": 0.92, "Mg": 0.04, "Si": 0.03}, "PBEsol": {"B": 0.04, "C": 0.85, "Mg": 0.03, "Si": 0.08}, "PBEsol on the mesh": {"B": 0.03, "C": 0.85, "Mg": 0.04, "Si": 0.08}}, "isotopes": {"²⁵Mg": {"I": "5/2", "γ/2π_MHz/T": -2.608, "Q_barn": 0.199, "natural_abundance_percent": 10.0, "tests_on_radicals": {"with s-like spin": {"all_electron_a_in_HSE06_MHz": -177, "VASP's_error_percent": {"HSE06": 0, "r²SCAN": -6, "PBEsol": 0}}, "VASP's_error_in_b_in_HSE06_percent": 1}}, "¹¹B": {"I": "3/2", "γ/2π_MHz/T": 13.663, "Q_barn": 0.04059, "natural_abundance_percent": 80.1, "tests_on_radicals": {"with s-like spin": {"all_electron_a_in_HSE06_MHz": 375, "VASP's_error_percent": {"HSE06": 1, "r²SCAN": 2, "PBEsol": 4}}, "with pure p spin": {"all_electron_a_in_HSE06_MHz": -22.0, "VASP's_error_percent": {"HSE06": 99, "r²SCAN": -81, "PBEsol": 5}}, "VASP's_error_in_b_in_HSE06_percent": 2}}, "¹³C": {"I": "1/2", "γ/2π_MHz/T": 10.708, "natural_abundance_percent": 1.07, "tests_on_radicals": {"with s-like spin": {"all_electron_a_in_HSE06_MHz": 288, "VASP's_error_percent": {"HSE06": 1, "r²SCAN": 9, "PBEsol": 5}}, "with pure p spin": {"all_electron_a_in_HSE06_MHz": 83.2, "VASP's_error_percent": {"HSE06": 5, "r²SCAN": 40, "PBEsol": 19}}, "VASP's_error_in_b_in_HSE06_percent": 3}}, "²⁹Si": {"I": "1/2", "γ/2π_MHz/T": -8.465, "natural_abundance_percent": 4.6832, "tests_on_radicals": {"with s-like spin": {"all_electron_a_in_HSE06_MHz": -416, "VASP's_error_percent": {"HSE06": 1, "r²SCAN": -5, "PBEsol": 2}}, "with pure p spin": {"all_electron_a_in_HSE06_MHz": -145, "VASP's_error_percent": {"HSE06": 3, "r²SCAN": -15, "PBEsol": 8}}, "VASP's_error_in_b_in_HSE06_percent": -1}}}, "about_the_shells": "No symmetry was imposed on the runs. The approximate point group has those of the crystal's operations that keep the nearby atoms within 0.07 Å (0.2 Å in a flexible network, if its bonds match), and the main spins and their couplings within 15%, in HSE06 or on a mesh if one was run. Spins and tensors are averaged over it, since the supercell and its k-point often have less symmetry than the defect. Where they split like nuclei by more than that, the group found is too low. A shell is the nuclei of one element that lie about as far from the defect's middle and whose principal values match within about 5% of the largest, by symmetry or by chance. Its values are their mean, and its place, neighbours and axis are those of one of them. Only the defect's own atoms, those with the most spin and the most strongly coupled are given, and none that lies nearly as close to the defect's image in the next cell. The values are for one frozen structure, whose spin can be gathered on fewer atoms than ESR finds. A real centre that hops or tunnels between like distortions shows their average, and one on another of the host's sites may differ.", "approximate_point_group": "C1", "shells": [{"nucleus": "²⁵Mg", "count": 1, "role": "the defect's own", "place_Å": "0.00 1.07 0.39", "from_the_nearest_atom_with_the_most_spin_Å": 2.15, "neighbours": "3 C at 2.05 to 2.15 Å and 1 B at 2.29 Å", "spin_on_each_atom": {"HSE06": 0.041, "DD-PBE0": 0.037, "r²SCAN": 0.035, "PBEsol": 0.031, "PBEsol on the mesh": 0.038}, "spin_in_its_sphere_in_HSE06": {"s": -0.005, "p": 0.016, "d": 0.007}, "isotropic_a_MHz": {"HSE06": 12.5, "DD-PBE0": 10.4, "r²SCAN": 7.88, "PBEsol": 4.06, "PBEsol on the mesh": 4.94}, "axial_b_MHz": {"HSE06": -3.29, "DD-PBE0": -2.9, "r²SCAN": -2.72, "PBEsol": -2.05, "PBEsol on the mesh": -2.41}, "principal_values_in_HSE06_MHz": [16.4, 15.2, 5.94], "axis_of_b_in_HSE06": "0.91 0.27 -0.32", "quadrupole_coupling_eQVzz/h_MHz": {"HSE06": -22.0, "DD-PBE0": -20.7, "r²SCAN": -20.1, "PBEsol": -17.9, "PBEsol on the mesh": -18.5}, "η_in_HSE06": 0.85}, {"nucleus": "¹¹B", "count": 1, "role": "the defect's own", "place_Å": "0.00 -1.07 -0.39", "from_the_nearest_atom_with_the_most_spin_Å": 3.6, "neighbours": "3 Si at 1.93 Å and 1 Mg at 2.29 Å", "spin_on_each_atom": {"HSE06": 0.009, "DD-PBE0": 0.016, "r²SCAN": 0.019, "PBEsol": 0.035, "PBEsol on the mesh": 0.032}, "spin_in_its_sphere_in_HSE06": {"p": 0.01}, "isotropic_a_MHz": {"HSE06": -3.53, "DD-PBE0": -3.16, "r²SCAN": -0.25, "PBEsol": -0.98, "PBEsol on the mesh": -1.19}, "core's_part_of_a_in_HSE06_MHz": -2.03, "axial_b_MHz": {"HSE06": 2.18, "DD-PBE0": 2.69, "r²SCAN": 3.01, "PBEsol": 3.45, "PBEsol on the mesh": 2.84}, "principal_values_in_HSE06_MHz": [-7.46, -3.98, 0.84], "axis_of_b_in_HSE06": "0.96 0.13 -0.25", "quadrupole_coupling_eQVzz/h_MHz": {"HSE06": 5.4, "DD-PBE0": 5.19, "r²SCAN": 5.13, "PBEsol": 4.69, "PBEsol on the mesh": 4.8}, "η_in_HSE06": 0.05}, {"nucleus": "¹³C", "count": 1, "role": "the one with the most spin in HSE06", "place_Å": "1.75 2.07 -0.35", "neighbours": "3 Si at 1.86 Å and 1 Mg at 2.15 Å", "spin_on_each_atom": {"HSE06": 0.48, "DD-PBE0": 0.419, "r²SCAN": 0.402, "PBEsol": 0.29, "PBEsol on the mesh": 0.326}, "spin_in_its_sphere_in_HSE06": {"s": 0.015, "p": 0.259}, "isotropic_a_MHz": {"HSE06": 42.1, "DD-PBE0": 32.8, "r²SCAN": 60.0, "PBEsol": 20.1, "PBEsol on the mesh": 23.4}, "core's_part_of_a_in_HSE06_MHz": -53.2, "axial_b_MHz": {"HSE06": 45.9, "DD-PBE0": 40.4, "r²SCAN": 39.7, "PBEsol": 27.5, "PBEsol on the mesh": 30.8}, "principal_values_in_HSE06_MHz": [134, -3.92, -3.68], "axis_of_b_in_HSE06": "0.84 0.44 -0.32"}, {"nucleus": "¹³C", "count": 1, "place_Å": "-1.68 2.03 -0.34", "from_the_nearest_atom_with_the_most_spin_Å": 3.43, "neighbours": "3 Si at 1.83 to 1.85 Å and 1 Mg at 2.07 Å", "spin_on_each_atom": {"HSE06": 0.107, "DD-PBE0": 0.11, "r²SCAN": 0.104, "PBEsol": 0.096, "PBEsol on the mesh": 0.102}, "spin_in_its_sphere_in_HSE06": {"s": 0.004, "p": 0.061}, "isotropic_a_MHz": {"HSE06": 12.6, "DD-PBE0": 10.6, "r²SCAN": 15.8, "PBEsol": 7.35, "PBEsol on the mesh": 8.71}, "core's_part_of_a_in_HSE06_MHz": -12.6, "axial_b_MHz": {"HSE06": 10.9, "DD-PBE0": 11.1, "r²SCAN": 10.6, "PBEsol": 9.44, "PBEsol on the mesh": 9.86}, "principal_values_in_HSE06_MHz": [34.4, 2.0, 1.54], "axis_of_b_in_HSE06": "0.92 -0.36 0.14"}, {"nucleus": "²⁹Si", "count": 1, "place_Å": "3.13 1.07 0.40", "from_the_nearest_atom_with_the_most_spin_Å": 1.86, "neighbours": "4 C at 1.86 to 1.89 Å", "spin_on_each_atom": {"HSE06": 0.004, "DD-PBE0": 0.005, "r²SCAN": 0.002, "PBEsol": 0.007, "PBEsol on the mesh": 0.008}, "spin_in_its_sphere_in_HSE06": {"s": -0.003, "p": -0.005, "d": 0.01}, "isotropic_a_MHz": {"HSE06": 27.5, "DD-PBE0": 23.1, "r²SCAN": 23.8, "PBEsol": 13.8, "PBEsol on the mesh": 14.0}, "axial_b_MHz": {"HSE06": -0.98, "DD-PBE0": -0.93, "r²SCAN": -0.88, "PBEsol": -0.71, "PBEsol on the mesh": -0.79}, "principal_values_in_HSE06_MHz": [29.3, 27.7, 25.5]}, {"nucleus": "²⁹Si", "count": 1, "place_Å": "1.54 3.77 0.39", "from_the_nearest_atom_with_the_most_spin_Å": 1.86, "neighbours": "4 C at 1.86 to 1.89 Å", "spin_on_each_atom": {"HSE06": 0.001, "DD-PBE0": 0.003, "r²SCAN": 0.0, "PBEsol": 0.006, "PBEsol on the mesh": 0.005}, "spin_in_its_sphere_in_HSE06": {"s": -0.003, "p": -0.007, "d": 0.009}, "isotropic_a_MHz": {"HSE06": 25.9, "DD-PBE0": 21.7, "r²SCAN": 22.3, "PBEsol": 13.1, "PBEsol on the mesh": 13.6}, "axial_b_MHz": {"HSE06": 0.49, "DD-PBE0": 0.38, "r²SCAN": 0.49, "PBEsol": 0.2, "PBEsol on the mesh": 0.19}, "principal_values_in_HSE06_MHz": [26.9, 25.5, 25.4], "axis_of_b_in_HSE06": "0.85 -0.01 -0.52"}, {"nucleus": "²⁹Si", "count": 1, "place_Å": "1.55 1.97 -2.20", "from_the_nearest_atom_with_the_most_spin_Å": 1.86, "neighbours": "4 C at 1.86 to 1.88 Å", "spin_on_each_atom": {"HSE06": 0.002, "DD-PBE0": 0.003, "r²SCAN": 0.0, "PBEsol": 0.005, "PBEsol on the mesh": 0.006}, "spin_in_its_sphere_in_HSE06": {"s": -0.003, "p": -0.006, "d": 0.008}, "isotropic_a_MHz": {"HSE06": 24.8, "DD-PBE0": 20.7, "r²SCAN": 21.1, "PBEsol": 12.5, "PBEsol on the mesh": 13.8}, "axial_b_MHz": {"HSE06": 0.55, "DD-PBE0": 0.42, "r²SCAN": 0.55, "PBEsol": 0.2, "PBEsol on the mesh": 0.28}, "principal_values_in_HSE06_MHz": [25.9, 24.5, 24.0], "axis_of_b_in_HSE06": "0.84 0.50 0.21"}, {"nucleus": "¹³C", "count": 1, "place_Å": "4.65 1.98 -0.25", "from_the_nearest_atom_with_the_most_spin_Å": 2.9, "neighbours": "4 Si at 1.88 to 1.89 Å", "spin_on_each_atom": {"HSE06": 0.058, "DD-PBE0": 0.057, "r²SCAN": 0.057, "PBEsol": 0.05, "PBEsol on the mesh": 0.051}, "spin_in_its_sphere_in_HSE06": {"s": 0.003, "p": 0.035}, "isotropic_a_MHz": {"HSE06": 11.9, "DD-PBE0": 9.88, "r²SCAN": 14.0, "PBEsol": 7.12, "PBEsol on the mesh": 8.81}, "core's_part_of_a_in_HSE06_MHz": -7.11, "axial_b_MHz": {"HSE06": 6.5, "DD-PBE0": 6.35, "r²SCAN": 6.44, "PBEsol": 5.48, "PBEsol on the mesh": 5.48}, "principal_values_in_HSE06_MHz": [24.9, 5.47, 5.26], "axis_of_b_in_HSE06": "0.95 0.25 -0.19"}], "agreement_between_methods": {"about": "Each is against HSE06. The overlap is 1 − Σ|s − s′|/Σ(|s| + |s′|) over all atoms, and is 1 where their spins are the same. The counts and the mean are over the shells above that have a principal value of 5 MHz or more in HSE06, and the mean is of the changes' sizes, in the principal value whose axis lies nearest to that of HSE06's largest.", "DD-PBE0": {"overlap_of_the_atoms'_spins": 0.93, "shells_with_the_same_sign_of_a": "8 of 8", "same_strongest_shell": true, "mean_change_in_the_largest_principal_value_percent": 12}, "r²SCAN": {"overlap_of_the_atoms'_spins": 0.9, "shells_with_the_same_sign_of_a": "8 of 8", "same_strongest_shell": true, "mean_change_in_the_largest_principal_value_percent": 16}, "PBEsol": {"overlap_of_the_atoms'_spins": 0.76, "shells_with_the_same_sign_of_a": "8 of 8", "same_strongest_shell": true, "mean_change_in_the_largest_principal_value_percent": 42}}, "host_crystal": {"space_group": "P6_3mc", "primitive_cell_Å": ["3.0779 0.0000 0.0000", "-1.5390 2.6655 0.0000", "0.0000 0.0000 10.0772"], "supercell_matrix": [[0, 4, 0], [2, -1, -1], [-5, -2, 0]], "nearest_image_Å": 12.3}, "run_times": ["a rough start in PBEsol or PBEsol+U, an HSE06 relaxation, and the couplings in HSE06 and then in the three other methods, and in PBEsol on a mesh, in VASP (160 atoms): 4,964 s on 16 vCPUs (AMD EPYC)."]}